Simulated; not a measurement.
{"formula": "Pb5Zr3Ti2O15", "space_group": "Cmm2", "property": "infrared spectrum", "method": {"name": "r²SCAN, from the harmonic vibrations at Γ and the Born charges", "program": "dft", "known_error": "In our tests of r²SCAN on 200 measured infrared and Raman lines of 41 crystals, half of the frequencies were within 1.6% and nine in ten within 7%, soft ones worst, but no intensity was compared with a measurement."}, "notes": ["By symmetry, the optical modes are 13A2, seen in Raman spectra alone; and 21A1 + 16B1 + 22B2, seen in both Raman and infrared spectra.", "Only a few kinds of bond are examined in naming a mode's motion, so it may also stretch others.", "The lines are at their harmonic, transverse frequencies, and a negative one is imaginary. Stability away from Γ wasn't calculated. Intensities are areas, averaged over directions and for a mole of the formula as it's written. A relative one has the largest as 100, and is null where symmetry forbids the line. Brackets give the direction of the field that is absorbed. Only the main shares of the kinetic energy are given.", "r²SCAN can greatly overstate the polar distortion of a salt of Pb or Bi, and the frequencies and the static permittivity may then be well off.", "The values leave out spin–orbit coupling.", "The remaining notes are on the crystal's structure and ground state.", "The gap in r²SCAN is typically 20 to 30% too narrow, by our tests."], "caution": "Some of these results are doubtful; see the notes after them.", "values": {"infrared_active_lines": 59, "strongest_line_cm-1": null, "as_calculated_for_the_unstable_structure": {"strongest_line_cm-1": 514, "its_intensity_km_per_mol": 3447, "total_intensity_km_per_mol": 35447, "highest_polar_longitudinal_frequency_cm-1": 790, "lines": [{"frequency_cm-1": -48, "symmetry": "B1 (∥ a)", "relative_intensity": 40, "raman_active": true, "kinetic_energy": "Pb 57%, O 38%"}, {"frequency_cm-1": -40, "symmetry": "A2", "relative_intensity": null, "raman_active": true, "kinetic_energy": "Pb 63%, O 37%"}, {"frequency_cm-1": -6, "symmetry": "B1 (∥ a)", "relative_intensity": 18, "raman_active": true, "kinetic_energy": "Pb 78%, O 17%"}, {"frequency_cm-1": 36, "symmetry": "B2 (∥ b)", "relative_intensity": 68, "raman_active": true, "kinetic_energy": "O 42%, Pb 41%"}, {"frequency_cm-1": 39, "symmetry": "B2 (∥ b)", "relative_intensity": 0, "raman_active": true, "kinetic_energy": "Pb 93%"}, {"frequency_cm-1": 44, "symmetry": "B1 (∥ a)", "relative_intensity": 18, "raman_active": true, "kinetic_energy": "Pb 77%"}, {"frequency_cm-1": 47, "symmetry": "A2", "relative_intensity": null, "raman_active": true, "kinetic_energy": "Pb 89%"}, {"frequency_cm-1": 52, "symmetry": "A1 (∥ c)", "relative_intensity": 0, "raman_active": true, "kinetic_energy": "Pb 89%"}, {"frequency_cm-1": 58, "symmetry": "B2 (∥ b)", "relative_intensity": 0, "raman_active": true, "kinetic_energy": "Pb 83%"}, {"frequency_cm-1": 63, "symmetry": "A1 (∥ c)", "relative_intensity": 0, "raman_active": true, "kinetic_energy": "Pb 90%"}, {"frequency_cm-1": 67, "symmetry": "A2", "relative_intensity": null, "raman_active": true, "kinetic_energy": "O 55%, Pb 37%"}, {"frequency_cm-1": 74, "symmetry": "B2 (∥ b)", "relative_intensity": 0, "raman_active": true, "kinetic_energy": "Pb 97%"}, {"frequency_cm-1": 75, "symmetry": "A1 (∥ c)", "relative_intensity": 0, "raman_active": true, "kinetic_energy": "Pb 97%"}, {"frequency_cm-1": 77, "symmetry": "A1 (∥ c)", "relative_intensity": 0, "raman_active": true, "kinetic_energy": "Pb 98%"}, {"frequency_cm-1": 81, "symmetry": "B2 (∥ b)", "relative_intensity": 4, "raman_active": true, "kinetic_energy": "Pb 92%"}, {"frequency_cm-1": 95, "symmetry": "B1 (∥ a)", "relative_intensity": 3, "raman_active": true, "kinetic_energy": "O 79%"}, {"frequency_cm-1": 104, "symmetry": "A2", "relative_intensity": null, "raman_active": true, "kinetic_energy": "O 78%, Zr 15%"}, {"frequency_cm-1": 127, "symmetry": "B1 (∥ a)", "relative_intensity": 1, "raman_active": true, "kinetic_energy": "O 89%"}, {"frequency_cm-1": 131, "symmetry": "A1 (∥ c)", "relative_intensity": 0, "raman_active": true, "kinetic_energy": "Zr 52%, O 28%"}, {"frequency_cm-1": 131, "symmetry": "B2 (∥ b)", "relative_intensity": 0, "raman_active": true, "kinetic_energy": "Zr 53%, O 28%"}, {"frequency_cm-1": 151, "symmetry": "A1 (∥ c)", "relative_intensity": 15, "raman_active": true, "kinetic_energy": "Zr 41%, Pb 27%, O 24%"}, {"frequency_cm-1": 162, "symmetry": "A1 (∥ c)", "relative_intensity": 9, "raman_active": true, "kinetic_energy": "Zr 59%, O 23%"}, {"frequency_cm-1": 185, "symmetry": "B1 (∥ a)", "relative_intensity": 0, "raman_active": true, "kinetic_energy": "O 82%, Zr 16%"}, {"frequency_cm-1": 185, "symmetry": "B2 (∥ b)", "relative_intensity": 21, "raman_active": true, "kinetic_energy": "Zr 47%, O 36%"}, {"frequency_cm-1": 186, "symmetry": "A1 (∥ c)", "relative_intensity": 3, "raman_active": true, "kinetic_energy": "Zr 43%, O 33%"}, {"frequency_cm-1": 192, "symmetry": "A2", "relative_intensity": null, "raman_active": true, "kinetic_energy": "O 87%"}, {"frequency_cm-1": 198, "symmetry": "B2 (∥ b)", "relative_intensity": 16, "raman_active": true, "kinetic_energy": "O 49%, Ti 31%, Zr 19%"}, {"frequency_cm-1": 199, "symmetry": "B1 (∥ a)", "relative_intensity": 80, "raman_active": true, "kinetic_energy": "O 64%, Zr 32%"}, {"frequency_cm-1": 205, "symmetry": "B2 (∥ b)", "relative_intensity": 36, "raman_active": true, "kinetic_energy": "O 64%, Zr 33%"}, {"frequency_cm-1": 206, "symmetry": "A1 (∥ c)", "relative_intensity": 2, "raman_active": true, "kinetic_energy": "O 84%"}, {"frequency_cm-1": 214, "symmetry": "B1 (∥ a)", "relative_intensity": 68, "raman_active": true, "kinetic_energy": "O 72%"}, {"frequency_cm-1": 223, "symmetry": "A2", "relative_intensity": null, "raman_active": true, "kinetic_energy": "O 90%"}, {"frequency_cm-1": 225, "symmetry": "B2 (∥ b)", "relative_intensity": 98, "raman_active": true, "kinetic_energy": "O 54%, Ti 35%"}, {"frequency_cm-1": 238, "symmetry": "B2 (∥ b)", "relative_intensity": 2, "raman_active": true, "kinetic_energy": "O 91%"}, {"frequency_cm-1": 251, "symmetry": "A2", "relative_intensity": null, "raman_active": true, "kinetic_energy": "Zr 48%, O 40%"}, {"frequency_cm-1": 252, "symmetry": "A1 (∥ c)", "relative_intensity": 11, "raman_active": true, "kinetic_energy": "O 85%"}, {"frequency_cm-1": 255, "symmetry": "B1 (∥ a)", "relative_intensity": 8, "raman_active": true, "kinetic_energy": "O 74%"}, {"frequency_cm-1": 262, "symmetry": "B1 (∥ a)", "relative_intensity": 2, "raman_active": true, "kinetic_energy": "O 90%"}, {"frequency_cm-1": 263, "symmetry": "B2 (∥ b)", "relative_intensity": 1, "raman_active": true, "kinetic_energy": "O 86%"}, {"frequency_cm-1": 267, "symmetry": "A2", "relative_intensity": null, "raman_active": true, "kinetic_energy": "O 99%"}, {"frequency_cm-1": 272, "symmetry": "B1 (∥ a)", "relative_intensity": 2, "raman_active": true, "kinetic_energy": "O 87%"}, {"frequency_cm-1": 280, "symmetry": "A2", "relative_intensity": null, "raman_active": true, "kinetic_energy": "O 97%"}, {"frequency_cm-1": 286, "symmetry": "A1 (∥ c)", "relative_intensity": 69, "raman_active": true, "kinetic_energy": "O 78%, Zr 18%"}, {"frequency_cm-1": 292, "symmetry": "B1 (∥ a)", "relative_intensity": 9, "raman_active": true, "kinetic_energy": "O 58%, Zr 35%"}, {"frequency_cm-1": 293, "symmetry": "B2 (∥ b)", "relative_intensity": 1, "raman_active": true, "kinetic_energy": "O 85%"}, {"frequency_cm-1": 294, "symmetry": "A1 (∥ c)", "relative_intensity": 6, "raman_active": true, "kinetic_energy": "O 83%"}, {"frequency_cm-1": 303, "symmetry": "A2", "relative_intensity": null, "raman_active": true, "kinetic_energy": "O 85%"}, {"frequency_cm-1": 324, "symmetry": "B1 (∥ a)", "relative_intensity": 13, "raman_active": true, "kinetic_energy": "Zr 35%, Ti 33%, O 28%"}, {"frequency_cm-1": 325, "symmetry": "B2 (∥ b)", "relative_intensity": 4, "raman_active": true, "kinetic_energy": "Zr 45%, O 37%"}, {"frequency_cm-1": 332, "symmetry": "B2 (∥ b)", "relative_intensity": 0, "raman_active": true, "kinetic_energy": "O 63%, Ti 30%"}, {"frequency_cm-1": 357, "symmetry": "A1 (∥ c)", "relative_intensity": 3, "raman_active": true, "kinetic_energy": "O 44%, Ti 44%"}, {"frequency_cm-1": 373, "symmetry": "A1 (∥ c)", "relative_intensity": 52, "raman_active": true, "kinetic_energy": "O 67%, Ti 32%"}, {"frequency_cm-1": 383, "symmetry": "A2", "relative_intensity": null, "raman_active": true, "kinetic_energy": "Ti 66%, O 26%"}, {"frequency_cm-1": 415, "symmetry": "A1 (∥ c)", "relative_intensity": 0, "raman_active": true, "kinetic_energy": "O 90%"}, {"frequency_cm-1": 430, "symmetry": "B2 (∥ b)", "relative_intensity": 2, "raman_active": true, "kinetic_energy": "O 83%"}, {"frequency_cm-1": 448, "symmetry": "A1 (∥ c)", "relative_intensity": 0, "raman_active": true, "kinetic_energy": "O 77%, Ti 22%"}, {"frequency_cm-1": 448, "symmetry": "B1 (∥ a)", "relative_intensity": 0, "raman_active": true, "kinetic_energy": "O 100%", "motion": "stretches Ti–O"}, {"frequency_cm-1": 457, "symmetry": "B2 (∥ b)", "relative_intensity": 0, "raman_active": true, "kinetic_energy": "O 95%"}, {"frequency_cm-1": 510, "symmetry": "A2", "relative_intensity": null, "raman_active": true, "kinetic_energy": "O 98%", "motion": "stretches Ti–O"}, {"frequency_cm-1": 514, "symmetry": "B2 (∥ b)", "relative_intensity": 100, "raman_active": true, "kinetic_energy": "O 95%", "motion": "stretches Ti–O"}, {"frequency_cm-1": 516, "symmetry": "B1 (∥ a)", "relative_intensity": 69, "raman_active": true, "kinetic_energy": "O 98%", "motion": "stretches Ti–O"}, {"frequency_cm-1": 532, "symmetry": "A1 (∥ c)", "relative_intensity": 9, "raman_active": true, "kinetic_energy": "O 93%"}, {"frequency_cm-1": 535, "symmetry": "B2 (∥ b)", "relative_intensity": 0, "raman_active": true, "kinetic_energy": "O 94%"}, {"frequency_cm-1": 551, "symmetry": "A1 (∥ c)", "relative_intensity": 51, "raman_active": true, "kinetic_energy": "O 94%"}, {"frequency_cm-1": 552, "symmetry": "B1 (∥ a)", "relative_intensity": 29, "raman_active": true, "kinetic_energy": "O 97%"}, {"frequency_cm-1": 565, "symmetry": "A2", "relative_intensity": null, "raman_active": true, "kinetic_energy": "O 99%"}, {"frequency_cm-1": 664, "symmetry": "B2 (∥ b)", "relative_intensity": 4, "raman_active": true, "kinetic_energy": "O 83%, Ti 15%", "motion": "stretches Ti–O"}, {"frequency_cm-1": 682, "symmetry": "A1 (∥ c)", "relative_intensity": 58, "raman_active": true, "kinetic_energy": "O 81%, Ti 17%", "motion": "stretches Ti–O"}, {"frequency_cm-1": 717, "symmetry": "B2 (∥ b)", "relative_intensity": 2, "raman_active": true, "kinetic_energy": "O 87%", "motion": "stretches Ti–O"}, {"frequency_cm-1": 736, "symmetry": "A1 (∥ c)", "relative_intensity": 20, "raman_active": true, "kinetic_energy": "O 89%", "motion": "stretches Ti–O"}, {"frequency_cm-1": 755, "symmetry": "B2 (∥ b)", "relative_intensity": 0, "raman_active": true, "kinetic_energy": "O 97%", "motion": "stretches Ti–O"}, {"frequency_cm-1": 779, "symmetry": "A1 (∥ c)", "relative_intensity": 0, "raman_active": true, "kinetic_energy": "O 98%"}]}}, "structure": {"cell": {"a": 5.692, "b": 28.484, "c": 4.302}, "sites": [["Pb", "2a", 0, 0, 0], ["Pb", "4e", 0, 0.2032, 0.0131], ["Pb", "4e", 0, 0.3966, 0.0047], ["Zr", "2b", 0, 0.5, 0.5668], ["Zr", "4e", 0, 0.1037, 0.5698], ["Ti", "4e", 0, 0.2977, 0.5634], ["O", "2b", 0, 0.5, 0.1096], ["O", "4c", 0.25, 0.25, 0.6586], ["O", "4e", 0, 0.1043, 0.1116], ["O", "4e", 0, 0.2967, 0.1571], ["O", "8f", 0.2369, 0.3457, 0.6532], ["O", "8f", 0.2477, 0.0516, 0.6505]], "relaxed_in": "r²SCAN", "starting_structure": "a calculated one from the Alexandria database"}, "ground_state": {"method": "r²SCAN", "program": "dft", "energy_above_hull_meV_per_atom": 31, "magnetic_order": "none"}, "notes_on_the_results": {"notes": ["The second strongest line, at 225 cm⁻¹, is 98% as strong as the strongest, so a small error could make them change places. No line or strength counts as a value, since the structure is unstable.", "The Born charges, as means over directions and each element's atoms, are 3.52 for Pb, 5.71 for Zr, 5.28 for Ti and −3.02 for O. A line's dipole needn't follow from the mean Born charges, since their principal values run from −4.57 to −1.82 for O.", "An imaginary frequency means that in r²SCAN the crystal would distort along that vibration. Moving the atoms along the vibration at 48i cm⁻¹ would lower the space group to Cm."]}, "run_times": {"this_property": ["r²SCAN DFPT Γ-point phonons, permittivity and Born charges with their ground state (25 atoms, 30 k-points, further k-points of its own for the field's response): 2.6 min on 16 vCPUs (AMD EPYC)."]}}